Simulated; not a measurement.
{"formula": "EuSe", "space_group": "Fm-3m", "property": "permittivity and refractive index", "units": {}, "notes": ["The starting structure is a measured one from the Crystallography Open Database, with 2 atoms in the primitive cell.", "Each ground state has the lowest of a few collinear magnetic orders, which needn't be the real crystal's.", "A method without structure_from relaxed the crystal itself. Its time sums all of its runs on this crystal, with any search of magnetic orders. A method with structure_from starts from that ground state, whose runs its time leaves out, and so does one with relaxed_again_from, which then relaxes the crystal by its own method. Runs on elements and free atoms, which many crystals share, are mostly left out too. Machines differ, so like runs' times can differ severalfold. K-points are counted before symmetry."], "calculated": {"hybrid functionals": [{"method": "HSE06", "program": "dft", "structure_from": "HSE06", "calculation": "the dielectric response", "magnetic_order_of_its_ground_state": "ferromagnetic", "qualified_as": {"refractive index": "of the electrons alone, at long wavelengths", "birefringence": "of the electrons alone, at long wavelengths; in size"}, "values": {"static permittivity": 13.0, "electronic permittivity": 6.03, "refractive index": 2.46, "birefringence": 0.0}, "vCPU_hours": 2.7, "longest_run": "HSE06 DFPT Γ-point phonons with their ground state (2 atoms, 9×9×9 k-mesh, spin-polarised): 4.2 min on 32 vCPUs (Intel Xeon)"}, {"method": "HSE06+D3", "program": "dft", "structure_from": "HSE06+D3", "calculation": "the dielectric response", "magnetic_order_of_its_ground_state": "ferromagnetic", "qualified_as": {"refractive index": "of the electrons alone, at long wavelengths", "birefringence": "of the electrons alone, at long wavelengths; in size"}, "values": {"static permittivity": 12.7, "electronic permittivity": 6.77, "refractive index": 2.6, "birefringence": 0.0}, "vCPU_hours": 2.3, "longest_run": "HSE06+D3 DFPT Γ-point phonons with their ground state (2 atoms, 9×9×9 k-mesh, spin-polarised): 3.5 min on 32 vCPUs (Intel Xeon)"}, {"method": "HSEsol", "program": "dft", "structure_from": "HSEsol", "calculation": "the dielectric response", "magnetic_order_of_its_ground_state": "ferromagnetic", "qualified_as": {"refractive index": "of the electrons alone, at long wavelengths", "birefringence": "of the electrons alone, at long wavelengths; in size"}, "values": {"static permittivity": 13.2, "electronic permittivity": 6.74, "refractive index": 2.6, "birefringence": 0.0}, "vCPU_hours": 2.7, "longest_run": "HSEsol DFPT Γ-point phonons with their ground state (2 atoms, 9×9×9 k-mesh, spin-polarised): 3.6 min on 32 vCPUs (Intel Xeon)"}, {"method": "PBE0", "program": "dft", "structure_from": "PBE0", "calculation": "the dielectric response", "magnetic_order_of_its_ground_state": "ferromagnetic", "qualified_as": {"refractive index": "of the electrons alone, at long wavelengths", "birefringence": "of the electrons alone, at long wavelengths; in size"}, "values": {"static permittivity": 12.8, "electronic permittivity": 5.87, "refractive index": 2.42, "birefringence": 0.0}, "vCPU_hours": 3.9, "longest_run": "PBE0 DFPT Γ-point phonons with their ground state (2 atoms, 9×9×9 k-mesh, spin-polarised): 4.5 min on 32 vCPUs (Intel Xeon)"}]}, "without_a_value": [{"methods": ["an absorption spectrum", "an absorption spectrum (gap: G0W0)", "an absorption spectrum (gap: own)"], "why": "Our set-up doesn't run it: The spectrum starts from the semilocal functional's bands, which have no gap here."}, {"methods": ["the dielectric response, on r²SCAN+rVV10"], "why": "Our set-up doesn't run it: A permittivity needs an insulator, and this crystal has no gap, or almost none. That goes by its ground state in r²SCAN+rVV10, and not by the real crystal."}, {"methods": ["the dielectric response, on B3LYP"], "why": "It ran, and gave no value of this that we count. Its report says: This tool's values are printed only as calculated, and are too unsure to count as results. The response to a field didn't converge with the k-points of our usual mesh, and a run on a finer one gave no result."}, {"methods": ["the dielectric response, on r²SCANh"], "why": "It ran, and gave no value of this that we count. Its report says: A magnet's response isn't set up here in r²SCANh, and r²SCAN gave no gap of 0.3 eV or more."}, {"methods": ["the dielectric response, on r²SCAN0"], "why": "It ran, and gave no value of this that we count. Its report says: A magnet's response isn't set up here in r²SCAN0, and r²SCAN gave no gap of 0.3 eV or more."}, {"methods": ["the dielectric response, on LDA"], "why": "Our set-up doesn't run it: A permittivity needs an insulator, and this crystal has no gap, or almost none. That goes by its ground state in LDA, and not by the real crystal."}, {"methods": ["the dielectric response, on PBEsol"], "why": "Our set-up doesn't run it: A permittivity needs an insulator, and this crystal has no gap, or almost none. That goes by its ground state in PBEsol, and not by the real crystal."}, {"methods": ["the dielectric response, on RPBE"], "why": "Our set-up doesn't run it: A permittivity needs an insulator, and this crystal has no gap, or almost none. That goes by its ground state in RPBE, and not by the real crystal."}, {"methods": ["the dielectric response, on revPBE"], "why": "Our set-up doesn't run it: A permittivity needs an insulator, and this crystal has no gap, or almost none. That goes by its ground state in revPBE, and not by the real crystal."}, {"methods": ["the dielectric response, on BLYP"], "why": "Our set-up doesn't run it: A permittivity needs an insulator, and this crystal has no gap, or almost none. That goes by its ground state in BLYP, and not by the real crystal."}, {"methods": ["the dielectric response, on revPBE+D3"], "why": "Our set-up doesn't run it: A permittivity needs an insulator, and this crystal has no gap, or almost none. That goes by its ground state in revPBE+D3, and not by the real crystal."}, {"methods": ["the dielectric response, on r²SCAN", "the electrons' response (functional: pbesol)", "the electrons' response (functional: r2scan)", "the electrons' response (functional: hse06)"], "why": "Our set-up doesn't run it: A permittivity needs an insulator, and this crystal has no gap, or almost none. That goes by its ground state in r²SCAN, and not by the real crystal."}, {"methods": ["the dielectric response, on r²SCAN+D3"], "why": "Our set-up doesn't run it: A permittivity needs an insulator, and this crystal has no gap, or almost none. That goes by its ground state in r²SCAN+D3, and not by the real crystal."}, {"methods": ["the dielectric response, on r²SCAN+D4"], "why": "Our set-up doesn't run it: A permittivity needs an insulator, and this crystal has no gap, or almost none. That goes by its ground state in r²SCAN+D4, and not by the real crystal."}, {"methods": ["an absorption spectrum with spin–orbit coupling"], "why": "Our set-up doesn't run it: A magnet's spectrum with spin–orbit coupling hasn't been set up here."}, {"methods": ["the dielectric response, on PBE"], "why": "Our set-up doesn't run it: A permittivity needs an insulator, and this crystal has no gap, or almost none. That goes by its ground state in PBE, and not by the real crystal."}, {"methods": ["the dielectric response, on PBE+D3"], "why": "Our set-up doesn't run it: A permittivity needs an insulator, and this crystal has no gap, or almost none. That goes by its ground state in PBE+D3, and not by the real crystal."}]}